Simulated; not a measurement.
{"property": "core-level binding energies and their shifts (XPS)", "surface": "α-cristobalite SiO₂(101) with 4.9 single silanols per nm²", "species": "What this step leaves on the surface.", "step": "Co-reactant's ligand exchange, on α-cristobalite SiO₂(101) with 4.9 single silanols per nm²: first SbCl₃ binds at O–H and loses Cl as HCl; and in this step H₂S replaces the grafted group's Cl with SH, releasing HCl", "equation": "O–SbCl₂* + H₂S → O–SbCl(SH)* + HCl", "notation": "A star marks what is bound to the surface. The atoms before a grafted atom count the surface's hydrogens that its ligands have taken, and it may be bonded to more.", "molecules": ["SbCl₃, antimony trichloride", "H₂S, hydrogen sulfide", "HCl, hydrogen chloride"], "structure_from": "r²SCAN+rVV10 in our DFT code relaxed it, after a search with a learned potential. In that functional the step's energy is +0.24 eV, where a negative one is downhill. That doesn't show that the step occurs, and the product may have lower forms.", "series": ["Core levels after a step on α-cristobalite SiO₂(101) with 4.9 single silanols per nm²: first MCl₃ binds at O–H and loses Cl as HCl; and in this step H₂S replaces the grafted group's Cl with SH, releasing HCl, changing the central atom M", "Core levels after a step on α-cristobalite SiO₂(101) with 4.9 single silanols per nm²: first SbL₃ binds at O–H and loses L as HL; and in this step H₂S replaces the grafted group's L with SH, releasing HL, changing the ligand L", "Core levels after a step on α-cristobalite SiO₂(101) with 4.9 single silanols per nm²: first SbCl₃ binds at O–H and loses Cl as HCl; and in this step HY replaces the grafted group's Cl with Y, releasing HCl, changing the molecule HY"], "slab": "The slab was cut from the bulk crystal, with two sheets of tetrahedra. Its lowest layers are held at the bulk's places, and their cut bonds are capped with H. Its top was annealed with the learned potential PET-MAD-S 1.6, and r²SCAN+rVV10 then chose among several forms. Here its cell has 64 O, 32 Si, 16 H, Sb, Cl and S in all, on 1.63 nm², which makes 0.61 of the added species per nm².", "definition": "A binding energy is the energy that takes one electron out of that atom's core shell, with the other electrons relaxed and the nuclei held, as in the main line of an X-ray photoelectron spectrum (XPS). It counts from the clean face's vacuum level, with the substrate's own lines held where they are on the clean face, as spectra are aligned in practice. A measured spectrum counts from the sample's Fermi level, and so lies several eV lower, so it's the distances between the lines here, the substrate's included, that compare with one. A shift is this line less the other, so that a positive one is a higher binding energy. Its initial-state part is the change in the depth of the shell's Kohn–Sham level without a hole, and its final-state part is the rest, which is negative where the hole is better screened. Satellites, multiplets and vibrations are left out.", "method": "Plane-wave PAW DFT in VASP 6.6.1, in r²SCAN, HSE06 and PBEsol, all on that one structure, with a cutoff of 450 eV, real-space projectors, Gaussian smearing of 0.05 eV, the Γ point, and the Coulomb kernel cut off across the vacuum. The PAW files are O, Si_GW, H, Sb_d_GW, Cl_GW and S_GW. Each energy is the difference of two self-consistent total energies, with and without the hole (ΔSCF). The hole is spherical and has no spin, and the rest of the core is frozen. The runs have no spin. The electron leaves the slab. Our own classical correction turns the thin slab, with a hole in every cell, into a thick solid with one hole. It treats the hole as a charge in a layered dielectric (after Komsa and Pasquarello, Phys. Rev. Lett. 110, 095505, 2013), whose permittivity is the slab's own answer to a field in r²SCAN. With a hole the bands' fillings are held, with few or no empty bands, so VASP's warnings of too few bands and of their order are expected. The energy is minimised until a step gains under 3 meV, or for at most 16 steps (twice, if those still gain over 30), in PBEsol from the ground state's orbitals, and then in each other functional from the last one's. That aims at the state which grows out of the ground state, though where the hole pulls an empty level down, electrons can drift into it. Charges are Bader's, from critic2, and count the hole's own. They're only a rough guide to a shift, since a hole makes its atom's basin swell, and the border between two atoms of one element moves easily. So a species' gain of Bader electrons overstates what the hole draws from the slab, most of all where its atom is bonded to the surface. A bond here is a distance within about 0.4 Å of the sum of two covalent radii.", "scale": "The calculation gives only differences, so each functional is made to match one measured line of each element, which no shift depends on: Sb 3d5/2 at 528.2 eV from the Fermi level in antimony (as given by the X-Ray Data Booklet), with HSE06 made to match r²SCAN on SbH3 gas instead; Cl 2p3/2 at 207.39 eV in HCl gas (as given by Beach, 1985); S 2p3/2 at 170.2 eV in H2S gas (as given by Jolly, 1980); O 1s at 539.9 eV in H2O gas (as given by Ozaki et al., 2016); Si 2p3/2 at 107.1 eV in SiH4 gas (our estimate from the 107.3 eV that Ozaki et al., 2016 give for Si 2p, which we take for the doublet's centre). ", "known_errors": "Our lab check was on OH, water and small molecules on oxides, half of them on TiO₂. r²SCAN missed 14 measured shifts between two lines of one element in one sample by 0.30 eV on average, or 11% of their mean size (HSE06 by 0.31 eV and PBEsol by 0.29 eV), and by 1.1 at most, and had the right sign in 14 of the 14 of 0.2 eV or more. It missed 4 distances between lines of unlike elements by 0.34 eV on average, or 0.16% (HSE06 by 0.26 eV and PBEsol by 0.53 eV), and by 0.5 at most. That met our own marks. It had no case like this one, with such a species on this sort of substrate, so these values' errors may be larger. The scale of Sb is set in a metallic crystal, and carries over to other materials less well. On such scales r²SCAN's binding energies of gases were off from measurements by -0.1 to +0.1 eV for Sn, -1.2 to -0.3 eV for Ti, -1.1 to -0.3 eV for Cr, +0.3 to +0.4 eV for Fe and +0.2 to +0.9 eV for Co (at most 0.3%), and no other element was tested. A distance between such a line and another element's has that error too, and shifts between like compounds should be surer. On the molecules by which we chose the PAW files, r²SCAN's shifts differed on average from those of all-electron PySCF, whose whole core relaxes, by 0.01 eV for Sb (0%; 3 molecules; 0.03 eV in the final-state part alone), 0.09 eV for Cl (3%; 7 molecules; 0.03 eV in the final-state part alone), 0.29 eV for S (6%; 6 molecules; 0.05 eV in the final-state part alone), 0.03 eV for O (2%; 8 molecules; 0.05 eV in the final-state part alone) and 0.18 eV for Si (7%; 6 molecules; 0.11 eV in the final-state part alone). In tests on a few insulators and semiconductors, a line moved by 0.03 eV on average and 0.16 at most with the holes twice as far apart, at the same coverage (21 holes, in PBEsol); by 0.03 eV on average and 0.10 at most with a thicker slab (9 holes, in PBEsol); by 0.01 eV on average and 0.08 at most with a finer k-mesh (15 holes, in PBEsol); by 0.03 eV on average and 0.13 at most with a cutoff of 600 eV and exact projectors (9 holes, in r²SCAN). Between our thin slabs of one compound, the distance of the substrate's own lines from each other varies by up to about 0.4 eV (0.7 in SrTiO₃). No shift of a surface species from a free molecule was checked against measurements, and such a one also has the error of the face's vacuum level. The lines are for this coverage, and include the field of the species in the other cells. In three PBEsol tests outside metals, a quarter of the coverage moved a line by 0.14 to 0.37 eV, or 14 to 27% of the species' change to the vacuum level. A line also depends on its structure: bonds 0.02 Å shorter moved one molecule's Hf 4f by 0.22 eV.", "substrate": {"about": "Its own lines are of a hole on one atom near the clean slab's middle, which is only 4 Å under its outermost atoms, moved by their initial-state shifts to the mean of that element's atoms there.", "binding_energy_eV": {"Si 2p3/2": {"r²SCAN": 108.64, "HSE06": 108.69, "PBEsol": 108.4}, "O 1s": {"r²SCAN": 537.97, "HSE06": 537.95, "PBEsol": 537.94}}, "electronic_permittivity_in_the_slab's_middle_in_r²SCAN": 2.2, "change_of_the_vacuum_level_from_the_clean_face's_in_r²SCAN_eV": 0.05}, "lines": [{"line": "Sb 3d5/2", "atom": "Sb1", "which_is": "Sb in ClHSSb, bonded to Cl and S, and to O of the surface", "atoms_like_it_with_itself": 1, "bond_lengths_ang": {"Cl": [2.36], "S": [2.43], "surface O": [1.96]}, "height_over_the_clean_face's_outermost_heavy_atom_ang": 1.3, "doubt": "Its energy was slow to settle, probably as electrons drifted into a level that the hole pulls down. So every functional's value may include some or all of that transfer, and a measured line may be split, or lie higher. ", "binding_energy_eV": {"r²SCAN": 536.41, "HSE06": 536.54, "PBEsol": 536.33}, "in_r²SCAN": {"bader_charge_without_and_with_the_hole_e": [1.64, 1.86], "species'_gain_of_bader_electrons_with_the_hole": 0.23, "correction_for_the_hole's_images_already_included_eV": 2.22}}, {"line": "Cl 2p3/2", "atom": "Cl2", "which_is": "Cl in ClHSSb, bonded to Sb", "atoms_like_it_with_itself": 1, "bond_lengths_ang": {"Sb": [2.36]}, "height_over_the_clean_face's_outermost_heavy_atom_ang": 2.5, "doubt": "Its energy was slow to settle, probably as electrons drifted into a level that the hole pulls down. So every functional's value may include some or all of that transfer, and a measured line may be split, or lie higher. ", "binding_energy_eV": {"r²SCAN": 204.76, "HSE06": 204.76, "PBEsol": 204.79}, "in_r²SCAN": {"bader_charge_without_and_with_the_hole_e": [-0.57, 0.11], "species'_gain_of_bader_electrons_with_the_hole": 0.14, "correction_for_the_hole's_images_already_included_eV": 2.27}}, {"line": "S 2p3/2", "atom": "S3", "which_is": "S in ClHSSb, bonded to H and Sb", "atoms_like_it_with_itself": 1, "bond_lengths_ang": {"H": [1.35], "Sb": [2.43]}, "hydrogen_bonds": ["accepted from O, 2.31 Å from the H"], "height_over_the_clean_face's_outermost_heavy_atom_ang": 2.2, "doubt": "Its energy was slow to settle, probably as electrons drifted into a level that the hole pulls down. So every functional's value may include some or all of that transfer, and a measured line may be split, or lie higher. ", "binding_energy_eV": {"r²SCAN": 168.58, "HSE06": 168.6, "PBEsol": 168.64}, "shifts": [{"from": "free H2S's S bonded to 2 H", "eV": {"r²SCAN": -1.62, "HSE06": -1.6, "PBEsol": -1.56}, "initial-state_part_in_r²SCAN_eV": 0.39, "final-state_part_in_r²SCAN_eV": -2.01}], "in_r²SCAN": {"bader_charge_without_and_with_the_hole_e": [-0.41, -0.24], "species'_gain_of_bader_electrons_with_the_hole": 0.16, "correction_for_the_hole's_images_already_included_eV": 2.23}}, {"line": "O 1s", "atom": "O4", "which_is": "surface O bonded to Si, and to Sb of the species", "atoms_like_it_with_itself": 1, "bond_lengths_ang": {"Si": [1.61], "species Sb": [1.96]}, "height_over_the_clean_face's_outermost_heavy_atom_ang": -0.3, "doubt": "Its energy was slow to settle, probably as electrons drifted into a level that the hole pulls down. So every functional's value may include some or all of that transfer, and a measured line may be split, or lie higher. ", "binding_energy_eV": {"r²SCAN": 537.02, "HSE06": 536.98, "PBEsol": 537.06}, "shifts": [{"from": "the substrate's own line", "eV": {"r²SCAN": -0.96, "HSE06": -0.97, "PBEsol": -0.88}, "initial-state_part_in_r²SCAN_eV": -0.19, "final-state_part_in_r²SCAN_eV": -0.77}], "in_r²SCAN": {"bader_charge_without_and_with_the_hole_e": [-1.46, -0.85], "correction_for_the_hole's_images_already_included_eV": 2.1}}], "agreement_of_the_functionals": {"shifts_whose_sign_they_agree_on": 2, "shifts_whose_sign_they_disagree_on": 0, "their_mean_span": "0.08 eV, or 6% of the shifts' mean size"}, "clean_face's_top_atoms'_binding_energies_in_r²SCAN_eV": ["O bonded to H and Si, 0.3 Å deep: 538.52", "O bonded to 2 Si, 1.3 Å deep: 538.13", "O bonded to 2 Si, 1.9 Å deep: 538.04", "O bonded to 2 Si, 2.9 Å deep: 537.98"], "structure": {"about": "In Å, with z along the outward normal. The atoms with lines are numbered, and the rest of the species and the slab's nearest atoms follow.", "cell_ang": [[12.857, 0.0, 0.0], [-2.052, 12.692, 0.0], [0.0, 0.0, 21.0]], "atoms": ["Sb1 0.00 0.00 0.00", "Cl2 -2.05 -0.12 1.16", "S3 0.42 2.26 0.82", "O4 -0.86 0.54 -1.68", "H 1.66 2.25 0.29", "Si -1.02 -0.14 -3.13", "H -0.71 3.49 -0.78", "O 2.61 0.71 -1.34", "O -0.47 0.92 -4.23", "O -0.16 -1.52 -3.20", "O -2.54 -0.57 -3.47", "H 2.99 -0.17 -1.28", "O -1.31 4.07 -1.28", "O 1.51 2.32 -3.08", "Si 0.34 2.33 -4.20", "Si 2.85 1.48 -2.77", "O -3.86 1.63 -3.25"]}, "run_times": ["the ground state of a slab in VASP, in PBEsol and then r²SCAN and then HSE06, with its answer to a field (115 atoms): 2,459 s on 16 vCPUs (Intel Xeon).", "a core hole of a slab in VASP, in PBEsol and then r²SCAN and then HSE06, 4 runs (115 atoms): 1,071 to 1,755 s each on 16 vCPUs (Intel Xeon)."]}